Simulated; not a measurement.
{"formula": "BaO", "space_group": "Fm-3m", "property": "the optical frequencies, with the atoms that move in each", "method": {"name": "lattice dynamics at Γ, starting from the crystal as relaxed in r²SCAN+D4", "program": "our DFT code", "run_in": "r²SCAN+D4", "as_run": ["Our DFT code calculated the vibrations at Γ from displacements in r²SCAN+D4, for the relaxed crystal."], "in_general": "The harmonic frequencies at the zone centre of the primitive cell are calculated in the ground state's own method and magnetic order, for a metal or an insulator. They leave out the longitudinal shift, anharmonicity and the rest of the zone, so they can't show that a crystal is stable. Against 15 or more crystals' measurements, r²SCAN's and HSE06's highest frequency was typically 2 or 3% off, more if soft. Our DFT code gives the force constants, or VASP the forces on displaced atoms, from which our own scripts take them. The scripts impose the crystal's symmetry and the acoustic sum rule, and find the modes."}, "notes": ["Our DFT code calculated the vibrations at Γ from displacements in r²SCAN+D4, for the relaxed crystal."], "values": {"lowest_optical_vibration_at_Γ_in_cm⁻¹": 106, "highest_vibration_at_Γ_without_the_longitudinal_shift_in_cm⁻¹": 106}, "structure": {"cell": {"a": 5.531}, "sites": [["Ba", "4a", 0, 0, 0], ["O", "4b", 0.5, 0.5, 0.5]], "relaxed_in": "r²SCAN+D4", "starting_structure": "a measured one from the Crystallography Open Database"}, "notes_on_the_results": {"notes": ["Optical vibrations at Γ in cm⁻¹: 106 (×3). Its kinetic energy is 90% O and 10% Ba. In a polar crystal these are the transverse frequencies.", "Each element's frequency in cm⁻¹, if one of its atoms moved in every primitive cell, all in step, with the other atoms held, as a root mean square over sites and directions: Ba 34 and O 100. That leaves out the forces between an atom and its own copies, the nearest 3.9 Å away, so an atom that moved alone could be far faster. The root mean square of all the frequencies at Γ, with the three acoustic ones as zero, is 75 cm⁻¹."]}, "run_times": {"this_calculation": ["Our DFT code, r²SCAN+D4 finite-difference Γ-point phonons with their ground state (2 atoms, 7×7×7 k-mesh): 5 s on 4 vCPUs (Intel Xeon)."]}}